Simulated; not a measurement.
{"formula": "Tl2ZnSnSe4", "space_group": "I-42m", "property": "relaxed structure and formation energy", "method": {"name": "r²SCAN+rVV10", "program": "our DFT code"}, "notes": ["A learned potential took the relaxation's first steps, and DFT finished it. No distortion of lower symmetry was looked for, except any that an order of spins or orbitals brings, so the crystal may be unstable against one.", "The values with spin–orbit coupling rest on a further run, with no atom moved. All the others leave it out. In our tests on six compounds, our DFT code and VASP differed by 0.01 eV per atom on average in the coupling's effect on the formation energy.", "The hull is built from a list of measured and predicted phases of these elements, in the same method. Most of those were relaxed by a learned potential and then loosely by DFT, which in a few left the potential's cell as it was.", "Without spin–orbit coupling, which lowers free atoms of Tl, Pb, Bi and Po, the cohesive energy is too high.", "Our list of phases has no other structure of this formula, so none was compared.", "Without spin–orbit coupling, a narrow gap in r²SCAN+rVV10 of a compound of Sb, Te, Hg or Tl can be too wide as well as too narrow.", "With spin–orbit coupling a gap in r²SCAN+rVV10 is usually too narrow, so it needn't be nearer the real one than the gap without."], "structure": {"cell": {"a": 8.052, "c": 6.609}, "sites": [["Tl", "4c", 0, 0.5, 0], ["Zn", "2a", 0, 0, 0], ["Sn", "2b", 0, 0, 0.5], ["Se", "8i", 0.1679, 0.1679, 0.2448]], "relaxed_in": "r²SCAN+rVV10", "before_relaxation": {"source": "a calculated one, made by putting other elements into a structure from the Materials Project or the Crystallography Open Database and relaxing it with the learned potential PET-OMat", "space_group": "I-42m", "cell": {"a": 8.253, "c": 6.75}, "sites": [["Tl", "4c", 0, 0.5, 0], ["Zn", "2a", 0, 0, 0], ["Sn", "2b", 0, 0, 0.5], ["Se", "8i", 0.165, 0.165, 0.2452]]}}, "values": {"formation_energy_eV_per_atom": -0.569, "energy_above_hull_meV_per_atom": 0, "cohesive_energy_eV_per_atom": 3.15, "band_gap_eV": 0.78, "gap_is_direct": true, "least_direct_gap_eV": 0.78, "density_g_per_cm3": 7.04, "volume_Å3_per_atom": 26.78, "magnetic_order": "none", "formation_energy_with_spin_orbit_eV_per_atom": -0.531, "band_gap_with_spin_orbit_eV": 0.57, "least_direct_gap_with_spin_orbit_eV": 0.57, "dimensions_of_bonding": 3, "is_polar": false, "nearest_neighbours_Å": {"Zn–Se": 2.5, "Sn–Se": 2.55, "Tl–Tl": 3.3}, "neighbours": {"Tl": "2 Tl at 3.30 Å and 8 Se (4 at 3.41 and 4 at 3.44 Å)", "Zn": "4 Se at 2.50 Å [ZnSe₄ tetrahedron, angles 100 to 115°]", "Sn": "4 Se at 2.55 Å [SnSe₄ tetrahedron, angles 97 to 116°]", "Se": "1 Zn at 2.50 Å, 1 Sn at 2.55 Å (Zn–Se–Sn 82°) and 4 Tl (2 at 3.41 and 2 at 3.44 Å)"}, "shortest_distances_of_other_pairs_Å": {"Zn–Sn": 3.3}, "lowest_mixture_of_other_formulas": [{"formula": "Tl2SnSe3", "space_group": "Pnma", "share_of_atoms": 0.75, "formation_energy_eV_per_atom": -0.482, "structure_is_from": "the Materials Project"}, {"formula": "ZnSe", "space_group": "F-43m", "share_of_atoms": 0.25, "formation_energy_eV_per_atom": -0.828, "structure_is_from": "the Materials Project"}], "energy_above_that_mixture_meV_per_atom": -1}, "notes_on_the_results": {"notes": ["Through its 8 Se, Tl shares faces with 2 Tl, edges with 4 Tl, 2 Zn and 2 Sn, and corners with 8 Tl, 4 Zn and 4 Sn. Through its 4 Se, Zn shares edges with 4 Tl and 2 Sn, and corners with 8 Tl. Through its 4 Se, Sn shares edges with 4 Tl and 2 Zn, and corners with 8 Tl.", "The formation energy is relative to hcp Tl, hcp Zn, grey Sn and trigonal Se.", "No moments survive from a start with parallel spins.", "The band gap is direct, at the zone-boundary point k = (1, 0, 0). Here k is in the reciprocal axes of the conventional cell."], "on_the_method": {"known_error": "On compounds with a large volume per atom in our tests, it missed measured formation enthalpies by 0.06 eV per atom and volumes by 1.7% on average. Its competing phases and elements may have used any of our builds. Put on one zero, their energies agreed within 0.13 meV per atom in nine of ten, but about one magnetic run in fifty ended in another state."}}, "run_times": {"relaxation_and_ground_state": ["The learned potential PET-MAD, first guess at the structure, which DFT may not use (8 atoms): 16 s on 4 vCPUs (Intel Xeon).", "Our DFT code, r²SCAN+rVV10 single point, 2 runs (8 atoms): 9 s (63 k-points) and 12 s (45 k-points, spin-polarised) on 4 vCPUs (Intel Xeon).", "Our DFT code, r²SCAN+rVV10 relaxation (8 atoms, 45 k-points, 7 steps): 21 s on 4 vCPUs (Intel Xeon).", "Our DFT code, r²SCAN+rVV10 relaxation (8 atoms, 192 k-points, 5 steps): 11 s on 16 vCPUs (Intel Xeon).", "Our DFT code, r²SCAN+rVV10 single point with band energies, 2 runs (8 atoms, 5×5×5 k-mesh): 13 s (bands at 3 k-points) and 25 s (bands at 59 k-points) on 4 vCPUs (Intel Xeon).", "Our DFT code, r²SCAN+rVV10+SOC single point with band energies, 2 runs (8 atoms, 63 k-points): 16 s (bands at 9 k-points) and 16 s (with a search for the band edges over many further k-points) on 16 vCPUs (Intel Xeon).", "Together these used 18 vCPU-minutes."]}}